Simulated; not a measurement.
{"formula": "CdTe", "space_group": "F-43m", "property": "relaxed structure and ground state", "method": {"name": "SCAN", "program": "VASP 6.6.1", "in_general": "The crystal is relaxed with density functional theory in VASP, a plane-wave PAW code, using SCAN, a meta-GGA functional, with spin. DFT starts from a learned potential's guess (PET-MAD or PET-OMat) where that lies near the starting structure, and from the starting structure too where the guess goes far. A few collinear magnetic orders are tried wherever a moment survives, and the relaxation keeps the starting symmetry unless such an order lowers it. All this is at 0 K, for perfectly ordered crystals, without zero-point energy, spin–orbit coupling, a Hubbard U or long-range dispersion forces. VASP gives the energies, forces and stresses, and our own optimiser moves the atoms and the cell, with the stress corrected for the finite cutoff.", "caveats": ["Spin–orbit coupling, which is left out, may narrow this gap. In our tests on 257 tellurides, pooled over methods from PBE and r²SCAN to hybrids and G₀W₀, it took 0.2 eV off the gap in the median, and up to 0.6."]}, "values": {"volume_Å3_per_atom": 34.82, "density_g_per_cm3": 5.72, "formation_energy_eV_per_atom": -0.486, "band_gap_eV": 0.96, "least_direct_gap_eV": 0.96, "magnetic_order": "none"}, "structure": {"cell": {"a": 6.531}, "sites": [["Cd", "4a", 0, 0, 0], ["Te", "4c", 0.25, 0.25, 0.25]], "relaxed_in": "SCAN", "starting_structure": "a measured one from the Crystallography Open Database", "before_relaxation": {"space_group": "F-43m", "cell": {"a": 6.48}, "sites": [["Cd", "4a", 0, 0, 0], ["Te", "4c", 0.25, 0.25, 0.25]]}}, "measured": ["Measured at an unlisted temperature: a = 6.480 Å (Wyckoff, Crystal Structures, volume 1, 1963; COD 9008840). The relaxed volume is 2.4% larger."], "notes_on_the_results": {"notes": ["Relaxed CdTe: space group F-43m, 2 atoms in the primitive cell, 34.82 Å³ per atom, 5.72 g/cm³", "Neighbours: Cd has 4 Te at 2.83 Å [CdTe₄ tetrahedron]. Te has 4 Cd at 2.83 Å.", "Formation energy: −0.486 eV per atom, from hcp Cd (space group P6_3/mmc) and trigonal Te (space group P3_121).", "Magnetism: no moments survive from a start with parallel spins.", "Band gap (SCAN): 0.96 eV, direct, at Γ. Spin–orbit coupling, which is left out, may narrow this gap. In our tests on 257 tellurides, pooled over methods from PBE and r²SCAN to hybrids and G₀W₀, it took 0.2 eV off the gap in the median, and up to 0.6."]}, "run_times": {"this_calculation": ["VASP, SCAN single point, 3 runs (2 atoms): from 30 s (4×4×4 k-mesh, spin-polarised, light settings) to 39 s (864 k-points) on 4 vCPUs (AMD EPYC), summing to 1.8 min.", "The learned potential PET-OMat, finite-difference Hessian to precondition DFT's relaxation (2 atoms): 8 s on 4 vCPUs (Intel Xeon).", "VASP, SCAN relaxation (2 atoms, 5×5×5 k-mesh, 3 steps): 99 s on 4 vCPUs (AMD EPYC).", "VASP, SCAN single point with band energies (2 atoms, 7×7×7 k-mesh, bands at 74 k-points): 95 s on 4 vCPUs (AMD EPYC).", "Together these used 20 vCPU-minutes."]}}